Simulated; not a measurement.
{"formula": "Cs2RbInP2", "space_group": "Ibam", "property": "point defect", "of": {"defect": "Rb on Cs's site"}, "method": {"name": "r²SCAN+rVV10 supercell at one k-point, searched from several starting structures in PBEsol, corrected for its size, and set against HSE06's band edges", "program": "VASP 6.6.1, with our DFT code for the band edges and the permittivity, and pydefect 0.10.1 for the correction"}, "notes": ["Charges from +2 to −2 were calculated, in a supercell of 48 atoms whose images lie 10.4 Å apart. There, at one mean-value k-point, away from Γ, VASP relaxed 17 defect structures with PBEsol, and then, with r²SCAN+rVV10, the best at each charge that the defect held. A relaxation stops, often at its first step in the second functional, once it is predicted to gain under 4 meV more in the first or 8 meV in the second, and that gain is counted. One that runs out of steps may have up to 50 meV left. The size correction (after Kumagai and Oba) uses a static permittivity of 9.5 to 14.1 by axis.", "An electron that might trap itself beside it wasn't sought. Only the nearest neighbours are listed, so longer bonds may be left out.", "The remaining notes are on the crystal's structure and ground state.", "The gap in r²SCAN+rVV10 is typically 20 to 30% too narrow, by our tests."], "caution": "Some of these results are doubtful; see the notes after them.", "values": {"host_band_gap_eV": 1.55, "stable_charges": [0], "transition_levels": [], "formation_energy_with_fermi_level_at_valence_band_top_eV": {"+2": 0.72, "0": 0.05, "-1": 2.21}, "formation_energy_with_fermi_level_in_mid_gap_eV": 0.05, "growth_for_these_energies": {"favours_the_defect": "most", "chemical_potentials_from_elements_at_0_K_eV": {"Rb": -0.12, "Cs": -0.26}, "in_equilibrium_with": ["solid Rb₃InP₂ (structure by analogy)"]}, "opposite_growth": {"chemical_potentials_from_elements_at_0_K_eV": {"Rb": -0.33, "Cs": -0.29}, "in_equilibrium_with": ["solid Cs₃InP₂ from the Materials Project"], "adds_to_formation_energy_eV": 0.18}}, "structure": {"cell": {"a": 7.793, "b": 15.658, "c": 6.931}, "sites": [["Cs", "8j", 0.2345, 0.3218, 0], ["Rb", "4a", 0, 0, 0.25], ["In", "4b", 0.5, 0, 0.25], ["P", "8j", 0.1808, 0.5909, 0]], "relaxed_in": "r²SCAN+rVV10", "starting_structure": "a calculated one from the Alexandria database"}, "ground_state": {"method": "r²SCAN+rVV10", "program": "our DFT code", "energy_above_hull_meV_per_atom": 0, "magnetic_order": "none"}, "notes_on_the_results": {"notes": ["Aligned by the mean electrostatic potential, HSE06's valence-band top lies 0.30 eV below r²SCAN+rVV10's, and its conduction-band bottom 0.11 eV above r²SCAN+rVV10's, whose gap is 1.14 eV with the supercell's settings. Unless it is said below, a deep level stays put while those edges move, so its depth changes by that edge's shift.", "The defect is neutral at every Fermi level, with no level in the gap. No positive state was found to be stable in the gap (though the crossing (+2/0) lies only 0.34 eV inside the valence band).", "At a charge of 0, it has 5 P at 3.40 to 4.27 Å, 2 In at 3.72 Å, 2 Rb at 3.96 Å and 2 Cs at 4.12 Å, where Cs had 5 P at 3.51 to 4.23 Å, 2 In at 3.76 Å, 2 Rb at 3.88 Å and 2 Cs at 4.14 Å.", "At a charge of +2 it or the atoms near it can rearrange, but the best such structure that was found misses being stable by 0.67 eV where it comes nearest: it has 4 P at 3.38 to 3.51 Å, 1 In at 3.73 Å, 2 Cs at 3.84 to 4.21 Å and 2 Rb at 3.97 Å, where Cs had 5 P at 3.51 to 4.23 Å, 2 In at 3.76 Å, 2 Rb at 3.88 Å and 2 Cs at 4.14 Å (of which 1 In is now 4.73 Å away and 1 P is now 4.80 Å away), and lies 0.5 Å off the site, and 2 P atoms have moved 1.0 to 1.2 Å off their sites, and two P have formed a bond of 2.34 Å.", "With the Fermi level at the valence-band top, the formation energy is 4.94 eV at a charge of −2. By these runs that charge is never stable, and in a larger cell the defect may not keep it."], "on_the_method": {"known_error": "This sort of defect wasn't checked systematically, but donors' levels deeper than 0.1 eV were 0.4 eV from measured ones on average, and anion vacancies' 0.6 eV; formation energies were 0.5 eV off for Schottky and Frenkel pairs, nearly all in halides, and a like calculation of neutral oxygen vacancies was 0.8 eV off."}}, "run_times": {"this_property": ["Our DFT code, r²SCAN single point, 2 runs (12 atoms): 11 s (24 k-points) and 16 s (96 k-points) on 4 vCPUs (Intel Xeon).", "Our DFT code, r²SCAN single point with band energies, 3 runs (12 atoms): from 14 s (48 k-points, bands at 4 k-points) to 22 s (24 k-points, bands at 30 k-points) on 4 vCPUs (Intel Xeon), summing to 52 s.", "Our DFT code, HSE06 single point with band energies (12 atoms, 32 k-points, bands at 2 k-points): 1.7 min on 16 vCPUs (AMD EPYC).", "Our DFT code, r²SCAN DFPT Γ-point phonons, permittivity and Born charges with their ground state (12 atoms, 48 k-points, further k-points of its own for the field's response): 43 s on 16 vCPUs (AMD EPYC).", "pydefect, finite-size charge corrections, 23 runs: 2 to 6 s each on 4 vCPUs (Intel Xeon), summing to 77 s.", "Its runs, timed or not, include those on the perfect crystal, and any on an element, but not those behind its hull of competing phases."]}}